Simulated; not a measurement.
{"formula": "Hf4CuSi", "space_group": "P4/mcc", "property": "orbital make-up of the electronic states", "method": {"name": "r²SCAN, with Löwdin's projections of the states", "program": "our DFT code", "known_error": "In our tests on 61 crystals, our DFT code and VASP agreed within 0.05 eV on a centre and 1 point on a share nine times in ten, but another choice of orbitals often changes a share by 10 to 60% of itself, and typically moves a centre by 0.1 eV, or by 0.3 for an early metal's d and 0.7 for a metal's p."}, "notes": ["Our DFT code projects the states on free atoms' orbitals, made orthogonal by Löwdin's method, and our own script averages over energy, so counts and shares are approximate.", "A shell's centre is the mean energy of the middle 80% of its filled states, over all its element's atoms, and its marks are the means around their 10% and 90% points. Its count includes its share of the bonds, so a formally empty shell has one too.", "Energies are from the Fermi level, and states are counted down to −12 eV, or −17 for Hf 5d and Si 3p. A shell may have gaps between its marks, so its centre is a mean and needn't be a level. Weight in a distant band can pull a mark far out, and the centre too.", "Densities of states are of both spins, and are converged to about 5%, except beside narrow peaks and in dips. Those at the Fermi level are averaged over about 0.1 eV, so beside a steep edge they take in its tail.", "The rest of the states lies in shells that aren't named, such as most elements' outer s, or in no orbital, as between the atoms. Most metals' empty p shells aren't projected on, so their neighbours' counts and shares take in part of that weight.", "These states are calculated without spin–orbit coupling, which would split Hf 5d."], "values": {"filled_shells": {"Hf 5d": {"electrons_per_atom": 3.1, "centre_eV": -1.63, "lower_mark_eV": -4.6, "upper_mark_eV": -0.2}, "Cu 3d": {"electrons_per_atom": 9.6, "centre_eV": -3.66, "lower_mark_eV": -4.2, "upper_mark_eV": -2.7}, "Si 3p": {"electrons_per_atom": 3.0, "centre_eV": -3.31, "lower_mark_eV": -6.9, "upper_mark_eV": -1.1}}, "states_at_the_fermi_level_per_eV_per_atom": 1.06, "mean_states_per_eV_per_atom_in_ranges_from_the_fermi_level": {"−1.5 to 0 eV": 1.0, "−0.3 to 0 eV": 1.07, "0 to 0.3 eV": 0.83, "0 to 1.5 eV": 0.64}, "shares_at_the_fermi_level_percent": {"Hf 5d": 82, "Si 3p": 3, "Cu 3d": 2, "the rest": 13}, "states_at_the_fermi_level_per_eV_per_atom_of_its_element": {"Hf 5d": 1.29, "Cu 3d": 0.15, "Si 3p": 0.17}}, "structure": {"cell": {"a": 6.554, "c": 5.175}, "sites": [["Hf", "8m", 0.1564, 0.3435, 0], ["Cu", "2a", 0, 0, 0.25], ["Si", "2c", 0.5, 0.5, 0.25]], "relaxed_in": "r²SCAN", "starting_structure": "a calculated one from the Alexandria database"}, "ground_state": {"method": "r²SCAN", "program": "our DFT code", "energy_above_hull_meV_per_atom": 56, "magnetic_order": "none"}, "notes_on_the_results": {"notes": ["Within 1.5 eV of the Fermi level the density of states, per eV and atom and averaged over about 0.1 eV, is highest (1.45) at −1.00 eV. It stays above half of that from −1.28 to +0.23 eV. Within 1.5 eV of the Fermi level it is lowest (0.42) at +0.55 eV."]}, "run_times": {"this_property": ["Our DFT code, r²SCAN single point with density of states (12 atoms, 252 k-points, 1,300-point k-mesh for the density of states): 66 s on 16 vCPUs (Intel Xeon)."]}}